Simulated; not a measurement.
{"fragment": "RuH(PF3)4", "formula": "RuP4HF12", "face": "RuAl(100)", "about": "Part of a network of reactions for the thermal atomic layer deposition of RuAl on itself. The slab was cut from the crystal at rev-vdW-DF2's lattice (a = 2.993 Å), and is 8.8 Å thick, with its lowest 57% of atoms held and Al outermost. In rev-vdW-DF2 it had the lowest surface energy of 8 endings of 5 low-index faces that aren't polar, each in its smallest cell, at chemical potentials midway between those of the film's equilibria with its two neighbouring solids. In rev-vdW-DF2's tests of this slab with Cl, CO and an adatom, a finer k-mesh than the energies' moved an energy of adsorption by up to 0.02 eV (0.9%), a wider cell (where the site was the same) by 0.02 eV (0.9%), and more held layers by 0.02 eV (1.2%), where the percentages are of those energies' mean size.", "method": "Plane-wave PAW DFT. rev-vdW-DF2 made the structures and vibrations, from starts that learned potentials proposed, and r²SCAN+rVV10, optB88-vdW and RPBE are single points on those structures. optB88-vdW is close kin to rev-vdW-DF2, so their agreement shows little, and RPBE has no dispersion, so it binds large fragments too weakly. A star marks what is adsorbed. Each fragment is alone in its cell on a clean face, where a film that grows is crowded and rough. Energies are electronic, with no zero-point energy unless they say so. The slab is Al72Ru54, with its lowest 72 atoms held, in a cell of 1.61 nm² by 27.5 Å, with a dipole correction. Its k-mesh is 2×2 shifted for structures and 3×3 for energies, which are extrapolated from a Gaussian smearing of 0.2 eV. Each energy had a search for lower electronic states. rev-vdW-DF2's also tested for a magnet, and the other methods have spin only where it found one. Free molecules and solids were relaxed in rev-vdW-DF2 too, in cells and meshes of their own, and each method has one cutoff for them and the slab. Atoms count as bonded within 1.22 times the sum of their covalent radii plus 0.1 Å, and hollows of different stacking aren't told apart. Wavenumbers are with the slab held still, so by the reduced mass the stretch of a bond to one of its atoms is too low, by up to about half where that atom is much the lighter.", "search": "The learned potential PET-MAD relaxed 112 starts, which were made by docking it at random sites. It then tried 96 changes to the lowest. Another learned potential relaxed 144 more starts. DFT relaxed 4 of the proposed structures.", "known_errors": ["Against 9 binding energies of H, O and small molecules on Ru, Rh and Ir, derived from measurements, the mean absolute error was 0.33 eV (29% of the mean size) in rev-vdW-DF2, 0.49 (43%) in r²SCAN+rVV10, 0.33 (29%) in optB88-vdW and 0.29 (25%) in RPBE. In rev-vdW-DF2, all of them were too strong. RPBE's error is mostly that of NH₃ and two alkanes, which it binds too weakly or not at all. In rev-vdW-DF2, 7 differences between them of over 0.2 eV (0.61 on average) were 25% off, and 100% had the right sign. So rev-vdW-DF2 missed our pass mark (0.2 eV and 25%, with differences under 50% off and 85% right in sign). Trends between faces are barely tested. No measured case had a halogen, a precursor or a large ligand, or was on Mo or a compound.", "In all 26 whole reactions that were checked against tabulated enthalpies (of metal halides, carbonyls and RuO₄), all four methods put the way from the gaseous precursor to the film too far uphill, by a mean 1.6 to 1.9 eV a molecule (47% to 57% of the mean size). Their spread doesn't show this error, and how it's shared among the steps is unknown.", "A random 75 early fragments were searched again, about three times as hard and from another seed. In rev-vdW-DF2 that found a state over 0.1 eV lower (3% of a mean formation energy) in 6 of them, by at most 0.8 eV. The larger ones among them had had about 50 to 65 starts on PET-MAD, where later ones have 112."], "first_starts_that_became_something_else_on_PET-MAD": {"RuH(PF2)2(PF3)2* + 2 F*": 13, "RuH(PF2)2(PF)(PF3)* + 4 F*": 10, "RuH(PF2)(PF3)3* + F*": 6, "RuH(PF2)3(PF3)* + 3 F*": 5, "others": 51}, "formation_energy_eV": {"reaction": "Ru(solid) + 12 HF(g) + 4 PH3(g) → RuH(PF3)4* + 11.5 H2(g)", "rev-vdW-DF2": -9.25, "r²SCAN+rVV10": -10.21, "optB88-vdW": -10.04, "RPBE": -6.12, "range": "4.09 eV, 46% of their mean size (0.96 eV without RPBE)", "signs": "agree"}, "in_rev-vdW-DF2": {"bonded": "F to 1 Al (×2); H to 1 Al", "bonds_to_the_slab_Å": {"F2–Al(s)": [2.12], "F17–Al(s)": [2.12], "H18–Al(s)": [1.97]}, "own_bonds_Å": {"Ru1–P3": 2.19, "F2–P3": 1.7, "P3–F4": 1.6, "P3–F5": 1.58, "Ru1–P7": 2.22, "F6–P7": 1.6, "P7–F8": 1.6, "P7–F9": 1.58, "Ru1–P11": 2.23, "F10–P11": 1.58, "P11–F12": 1.58, "P11–F13": 1.58, "Ru1–P15": 2.19, "F14–P15": 1.58, "P15–F16": 1.6, "P15–F17": 1.7, "Ru1–H18": 1.71}, "bader_charge_e": -1.23, "bader_charges_e": {"Ru1": -0.02, "F2": -0.88, "P3": 2.14, "F4": -0.82, "F5": -0.79, "F6": -0.82, "P7": 2.3, "F8": -0.82, "F9": -0.79, "F10": -0.79, "P11": 2.39, "F12": -0.79, "F13": -0.79, "F14": -0.79, "P15": 2.14, "F16": -0.82, "F17": -0.88}, "work_function_eV": {"clean": 3.39, "with_it": 4.1}, "largest_move_of_a_slab_atom_Å": 0.09, "wavenumbers_cm-1": "15 23 25 29 30 41 44 51 51 54 68 72 78 93 101 164 165 168 199 201 207 213 214 218 291 291 297 315 333 339 347 352 364 365 370 463 466 479 485 494 506 545 558 734 740 757 784 800 804 806 841 843 872 1678", "structure_Å": "Ru1 0.00 0.00 3.71; F2 2.15 -2.13 2.18; P3 1.93 -0.98 3.41; F4 3.26 -0.19 2.98; F5 2.63 -1.88 4.51; F6 1.16 3.05 3.10; P7 -0.02 2.21 3.80; F8 -1.20 3.03 3.09; F9 -0.03 3.01 5.17; F10 1.19 0.30 6.78; P11 0.00 -0.29 5.93; F12 -1.19 0.29 6.78; F13 0.01 -1.75 6.53; F14 -2.61 -1.90 4.51; P15 -1.93 -0.99 3.41; F16 -3.26 -0.21 2.99; F17 -2.15 -2.14 2.18; H18 0.00 0.33 2.04; Al(s) 2.11 -2.05 0.06; Al(s) -2.10 -2.05 0.06; Al(s) 0.00 0.08 0.08"}, "doubts": ["Some of these results are doubtful; see the notes after them."], "notes_on_the_results": {"doubts": ["In DFT 1 of its 4 starts didn't stay whole, and the lowest of those became RuH(PF)(PF3)3* + 2 F*, so this minimum may be a high and short-lived one, whose energy is no guide to how strongly the face binds it."]}, "run_times": ["a search for a fragment's poses with the learned potential PET-MAD (144 atoms): 1,488 s on 16 vCPUs (AMD EPYC).", "relaxations with a learned potential, and not DFT (144 atoms): 42 s on one shared H100.", "rev-vdW-DF2 relaxation of a slab, 5 runs (126 to 144 atoms): 84 to 911 s each on 16 vCPUs (AMD EPYC, Intel Xeon).", "rev-vdW-DF2 single point on a slab, with a search for lower electronic states, 3 runs (126 to 144 atoms): 52 to 442 s each on 16 vCPUs (AMD EPYC).", "r²SCAN+rVV10 single point on a slab, with a search for lower electronic states, 2 runs (126 to 144 atoms): 223 to 325 s each on 16 vCPUs (AMD EPYC).", "optB88-vdW single point on a slab, with a search for lower electronic states, 2 runs (126 to 144 atoms): 91 to 245 s each on 16 vCPUs (AMD EPYC, Intel Xeon).", "RPBE single point on a slab, with a search for lower electronic states, 2 runs (126 to 144 atoms): 63 to 72 s each on 16 vCPUs (AMD EPYC).", "rev-vdW-DF2 force constants of an adsorbate by finite differences in the DFT code, 3 runs (144 atoms): 830 to 854 s each on 16 vCPUs (AMD EPYC)."]}